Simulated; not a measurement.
{"title": "HF breaking the Si–O back bond of (*O)₃SiF, with H₂O as the proton's relay, on amorphous SiO₂ with 4.1 OH per nm², at site 3", "sort": "cleavage of a back bond", "process": "chemical etching, by neutral molecules or atoms in a vacuum, with no ions, light or solvent", "equation": "(*O)₃SiF + HF(g) + H₂O(g) → (*O)₂SiF₂ + *OH + H₂O(g)", "notation": "A star marks an atom that is bound to the rest of the solid, a dot a dangling bond, and (g) one molecule or atom in the gas.", "surface": "amorphous SiO₂ with 4.1 OH per nm². On the reacting Si atom, F took the place of OH. The values are those of this slab's site 3 alone, and a glass's other sites can differ widely, even with the same formula.", "molecules": ["HF, hydrogen fluoride", "H₂O, water"], "series": [{"series": "A molecule breaks one of a surface atom's bonds (the etchant: HF; the surface: amorphous SiO₂ with 4.1 OH per nm²; the site: 3; the bond: to *O (a back bond); the atom's end groups: F; the atom's bonds to the solid: 3)", "what_changes": "the proton's relay", "here": "H₂O"}, {"series": "A molecule breaks one of a surface atom's bonds (the etchant: HF; the proton's relay: H₂O; the surface: amorphous SiO₂ with 4.1 OH per nm²; the site: 3; the bond: to *O (a back bond); the atom's bonds to the solid: 3)", "what_changes": "the atom's end groups", "here": "F"}, {"series": "A molecule breaks one of a surface atom's bonds (the etchant: HF; the proton's relay: H₂O; the atom's end groups: F; the atom's bonds to the solid: 3; the kind of bond: one to the solid)", "what_changes": "the surface and its site, and where an atom has unlike bonds the one that breaks", "here": "amorphous SiO₂ with 4.1 OH per nm²; site 3; (*O)₃SiF; bond to *O (a back bond)"}, {"series": "A molecule breaks one of a surface atom's bonds (the etchant: HF; the proton's relay: H₂O; the surface: amorphous SiO₂ with 4.1 OH per nm²; the site: 3; the atom's end groups at first: F; the kind of bond: one to the solid; the earlier steps' gas: HF)", "what_changes": "the number of earlier steps on that atom", "here": "0, (*O)₃SiF, bond to *O (a back bond)"}], "method": {"slab": "The slab was cut from a glass that the learned potential PET-MAD-S 1.6 quenched from the melt, and that r²SCAN+rVV10 relaxed to zero stress. Its lower part is held, and the cut bonds there are capped with H or OH. That potential chose which silanols to condense, and annealed the top, and r²SCAN+rVV10 then chose among several forms. For this record DFT relaxed all but the 34 held atoms of the slab's 100 (Si₂₉H₁₁O₅₉F), in a periodic cell of 12.05 by 12.04 Å at 91° (1.45 nm²) that is 25 Å high.", "dft": "Plane-wave PAW DFT, with a cutoff of 570 eV (around which the plane waves fade out), the Γ point alone, Gaussian smearing of 0.01 eV and a dipole correction. Each gas is one molecule in a box, at the same cutoff. Structures were converged on r²SCAN+rVV10's own forces, to 0.03 eV/Å unless a doubt says otherwise, by our optimiser, in which a learned potential only chooses the next point. Each energy is then a single point with a search for lower electronic states, magnetic ones included. The values in HSE06-D3(BJ), rev-vdW-DF2, RPBE and ωB97M-V are such single points on r²SCAN+rVV10's structures, and not those methods' own minima or saddles. RPBE has no dispersion term, so can put a state that dispersion binds, as it does a large adsorbed molecule, far too high.", "search": "Paths were searched with the potential PET-MAD (PET-MAD-S 1.6, learned from r²SCAN without spin), with D3(BJ) added. From 3 choices of reacting atoms it relaxed 179 poses with the bonds half made, tried to climb from 26 of them to saddles, and drove the bonds from 16 other starts, and found 37 paths, repeats included. 5 of the lowest paths were then tried in DFT. The record gives one that runs downhill from the gas if there is one, and otherwise the lowest, preferring those without side reactions. Each saddle has a negative curvature in DFT, and was followed down on both sides. A lower path, or another reaction altogether, may exist. Any barrier between the gas and the path's start wasn't searched for in DFT. Beside those counts, a second search from 40 new starts, with another learned potential, offered DFT two further paths. The lowest product was also sought by a second search, from new starts. Adsorbed forms were then sought again, by 236 relaxations on PET-MAD, this time also keeping those in which a proton passes to a base. DFT relaxed none of the new forms.", "clusters": "A value “on a cluster” is the slab's in ωB97M-V, plus the named method's less ωB97M-V's on H8F2O4Si2, which is cut from each structure around the reacting atoms, with H on its 5 cut bonds. A gas is its own cluster. Those runs are the DFT code's, all-electron and scalar-relativistic, with the functionals in x2c-TZVPPall with added diffuse functions, and with no counterpoise correction. CCSD(T) is on restricted Hartree–Fock orbitals, with a frozen core and frozen natural orbitals, in x2c-TZVPPall, and MP2 adds the step to x2c-QZVPPall with diffuse functions, without extrapolating. Whatever the cluster leaves out, such as most of a molecule's binding by dispersion, stays the hybrid's. As a test of the cut, the change from r²SCAN+rVV10 to ωB97M-V in the barrier differs by 0.04 eV between cluster and slab, or 7% of that value. The lowest product has a cluster of its own, around its reacting atoms and any other changed bonds, which is cut from the surface before the step too. No test of that cut is given.", "zero_point_terms": "They are harmonic, from the vibrations of 11 atoms at and around the reacting bonds, with all the others held.", "warnings": "The optimiser's points go through the program's interface for dynamics, which can warn of a trajectory's energy whenever the search jumps to an unrelated structure. A real change of electronic state at a given structure shows against its single point, and is then listed as a doubt."}, "known_errors": ["Where 17 saddles from the same search were set against experiments, mostly for small molecules on silicon and metals, r²SCAN+rVV10's energy from the gas was off by 0.38 eV on average (70% of their mean size), and too low in 16. Against seven measured activation energies of eliminations from silanes, halodisilanes and germanes in the gas, r²SCAN+rVV10 with zero-point terms was off by 0.18 eV on average (8%), and missed our mark on the changes between like reactions (0.28 eV off, or about 100% of their mean size). On those molecules ωB97M-V (7%) and CCSD(T) (5%) met our marks. The highest step of one atom's removal didn't predict the measured activation energies of eight whole etches of Si and SiO₂, and missed our mark. Three of those, all by halogens or their atoms, had a stage for which no path to a stable product was found, and the other five were off by 0.8 eV on average (about 80%).", "In a random 44 steps with a whole barrier, a harder search from another seed moved that by a mean 0.04 eV (3%), and lowered no highest saddle by over 0.05 eV, but in two it found only a barrier 0.3 or 0.5 eV (5 or 48%) higher. Of eight with a partial or stray path, it lowered one by 1.05 eV (75% of those barriers' mean). Of 11 with no barrier, it gave a saddle in one. ", "Energies are electronic ones, extrapolated to no smearing, with no zero-point, thermal or entropy terms and no spin–orbit coupling. They hold for this slab and coverage, and the slab's size wasn't varied for this case.", "A lower adsorbed form may still lie nearby. "], "doubts": ["This is one patch of 1.5 nm² of one glass, whose sites differ from each other and from other patches'. It has strained small rings, and hollows about 5 Å deep.", "Some of these results are doubtful; see the notes after them."], "reacting_bonds": {"mechanism_searched": "The reacting Si atom gains F, and the O atom from which it parts gains H. The proton goes by way of H₂O, which takes it and gives up one of its own.", "site_and_mechanism": "by a relay", "bonds_to_form": ["Si79–F101", "O103–H102", "O80–H104"], "bonds_to_break": ["F101–H102", "O103–H104", "Si79–O80"]}, "outcome": "Two saddles were found on the path.", "values": [{"quantity": "barrier", "definition": "The energy of saddle 1 less that of the adsorbed complex. It's the path's largest rise from a minimum to a later saddle. The path itself starts 0.42 eV above the latter, and no barrier between those two was calculated.", "eV": {"r²SCAN+rVV10": 0.65, "CCSD(T) on a cluster": 0.84, "HSE06-D3(BJ)": 0.78, "rev-vdW-DF2": 0.71, "RPBE": 0.87, "ωB97M-V": 0.74}, "agreement": "The slab's 4 methods with dispersion span 0.13 eV, or 20% of r²SCAN+rVV10's value.", "zero_point_term_to_add_eV": {"r²SCAN+rVV10": -0.04}}, {"quantity": "saddle's energy from the gas", "definition": "The energy of saddle 1 less that of the reactants apart. It's negative where the saddle lies below the gas's level.", "eV": {"r²SCAN+rVV10": -0.7, "CCSD(T) on a cluster": -0.34, "HSE06-D3(BJ)": -0.49, "rev-vdW-DF2": -0.59, "RPBE": 0.12, "ωB97M-V": -0.47}, "agreement": "The slab's 4 methods with dispersion agree on the sign, and span 0.23 eV, or 33% of r²SCAN+rVV10's value. RPBE, without dispersion, has the opposite sign to r²SCAN+rVV10.", "zero_point_term_to_add_eV": {"r²SCAN+rVV10": 0.14}}, {"quantity": "reverse barrier", "definition": "The energy of saddle 1 less that of the path's end. It's the largest such rise on the way back from the path's end.", "eV": {"r²SCAN+rVV10": 1.06, "CCSD(T) on a cluster": 1.26, "HSE06-D3(BJ)": 1.1, "rev-vdW-DF2": 0.97, "RPBE": 0.98, "ωB97M-V": 1.15}, "agreement": "The slab's 4 methods with dispersion span 0.18 eV, or 17% of r²SCAN+rVV10's value.", "zero_point_term_to_add_eV": {"r²SCAN+rVV10": -0.05}}, {"quantity": "adsorption energy", "definition": "The energy of the adsorbed complex less that of the reactants apart. It's negative where the gas binds, before it reacts. Only places near the reacting sites were searched.", "eV": {"r²SCAN+rVV10": -1.34, "CCSD(T) on a cluster": -1.18, "HSE06-D3(BJ)": -1.27, "rev-vdW-DF2": -1.29, "RPBE": -0.75, "ωB97M-V": -1.21}, "agreement": "The slab's 4 methods with dispersion agree on the sign, and span 0.13 eV, or 10% of r²SCAN+rVV10's value. RPBE, without dispersion, has the same sign as r²SCAN+rVV10.", "zero_point_term_to_add_eV": {"r²SCAN+rVV10": 0.18}}, {"quantity": "reaction energy", "definition": "The energy of the products apart less that of the reactants apart. It's negative where the step releases energy. The surface after was relaxed from this path's end, and may not be in its lowest form.", "eV": {"r²SCAN+rVV10": -1.13, "CCSD(T) on a cluster": -1.03, "HSE06-D3(BJ)": -1.01, "rev-vdW-DF2": -0.98, "RPBE": -0.64, "ωB97M-V": -1.05}, "agreement": "The slab's 4 methods with dispersion agree on the sign, and span 0.15 eV, or 13% of r²SCAN+rVV10's value. RPBE, without dispersion, has the same sign as r²SCAN+rVV10.", "zero_point_term_to_add_eV": {"r²SCAN+rVV10": 0.09}}, {"quantity": "reaction energy to the lowest product found", "definition": "The same equation's energy, to the lowest product of a separate search over sites and conformers, which a learned potential proposed and DFT relaxed. No path to that product was calculated. This case's series take this value. Its route or site: by a relay. In it O68 is bonded to H104 and Si62; Si79 is bonded to F101, F100, O80 and O70; F101 is bonded to Si79; H104 is bonded to O68.", "eV": {"r²SCAN+rVV10": -1.66, "CCSD(T) on a cluster": -1.59, "HSE06-D3(BJ)": -1.54, "rev-vdW-DF2": -1.52, "RPBE": -1.3, "ωB97M-V": -1.61}, "agreement": "The slab's 4 methods with dispersion agree on the sign, and span 0.14 eV, or 8% of r²SCAN+rVV10's value. RPBE, without dispersion, has the same sign as r²SCAN+rVV10."}, {"quantity": "reaction energy before anything leaves", "definition": "The energy of the path's end less that of the reactants apart.", "eV": {"r²SCAN+rVV10": -1.76, "CCSD(T) on a cluster": -1.6, "HSE06-D3(BJ)": -1.59, "rev-vdW-DF2": -1.56, "RPBE": -0.87, "ωB97M-V": -1.62}, "agreement": "The slab's 4 methods with dispersion agree on the sign, and span 0.20 eV, or 11% of r²SCAN+rVV10's value. RPBE, without dispersion, has the same sign as r²SCAN+rVV10.", "zero_point_term_to_add_eV": {"r²SCAN+rVV10": 0.2}}, {"quantity": "desorption energy of what leaves", "definition": "The energy of the products apart less that of the path's end. It includes the surface's relaxation afterwards, and no barrier to it was searched for. In r²SCAN+rVV10 its surface after the step lies 0.52 eV above the lowest product found, so a better way to the gas may need up to that much less.", "eV": {"r²SCAN+rVV10": 0.63, "CCSD(T) on a cluster": 0.57, "HSE06-D3(BJ)": 0.58, "rev-vdW-DF2": 0.58, "RPBE": 0.23, "ωB97M-V": 0.58}, "agreement": "The slab's 4 methods with dispersion agree on the sign, and span 0.05 eV, or 8% of r²SCAN+rVV10's value. RPBE, without dispersion, has the same sign as r²SCAN+rVV10.", "zero_point_term_to_add_eV": {"r²SCAN+rVV10": -0.11}}], "rate_constants": {"about": "log₁₀ of rates in s⁻¹ over one saddle at one site, by harmonic transition-state theory. Each takes its method's energies, and r²SCAN+rVV10's quantum vibrations of the atoms that the zero-point terms cover, with those under 50 cm⁻¹ raised to that. The spread is that of the methods with dispersion. It isn't the whole error, since tunnelling, other paths, anharmonic motion and the other atoms' entropy are left out. None is given where a barrier is too low for the theory, or from a molecule that the method binds by under 3kT. They haven't been checked against measurements, and aren't rates of growth or etching.", "tables": [{"of": "From the adsorbed complex over saddle 1. The molecule can desorb instead, so this doesn't rank gases by how readily they react.", "rates": [{"celsius": 25, "log10_per_second": {"r²SCAN+rVV10": 1.4, "CCSD(T) on a cluster": -1.9, "HSE06-D3(BJ)": -0.9, "rev-vdW-DF2": 0.4, "RPBE": -2.3, "ωB97M-V": -0.2}, "spread_in_decades": 3.3}, {"celsius": 250, "log10_per_second": {"r²SCAN+rVV10": 5.7, "CCSD(T) on a cluster": 3.7, "HSE06-D3(BJ)": 4.3, "rev-vdW-DF2": 5.1, "RPBE": 3.5, "ωB97M-V": 4.7}, "spread_in_decades": 2.0}, {"celsius": 600, "log10_per_second": {"r²SCAN+rVV10": 7.9, "CCSD(T) on a cluster": 6.7, "HSE06-D3(BJ)": 7.1, "rev-vdW-DF2": 7.5, "RPBE": 6.6, "ωB97M-V": 7.3}, "spread_in_decades": 1.2}]}, {"of": "Backwards from the path's end over saddle 1. The molecule can desorb instead, so this doesn't rank gases by how readily they react.", "rates": [{"celsius": 25, "log10_per_second": {"r²SCAN+rVV10": -5.4, "CCSD(T) on a cluster": -8.7, "HSE06-D3(BJ)": -5.9, "rev-vdW-DF2": -3.8, "RPBE": -4.0, "ωB97M-V": -6.8}, "spread_in_decades": 4.9}, {"celsius": 250, "log10_per_second": {"r²SCAN+rVV10": 1.7, "CCSD(T) on a cluster": -0.2, "HSE06-D3(BJ)": 1.4, "rev-vdW-DF2": 2.6, "RPBE": null, "ωB97M-V": 0.9}, "spread_in_decades": 2.8}, {"celsius": 600, "log10_per_second": {"r²SCAN+rVV10": 5.4, "CCSD(T) on a cluster": 4.3, "HSE06-D3(BJ)": 5.2, "rev-vdW-DF2": 6.0, "RPBE": null, "ωB97M-V": 4.9}, "spread_in_decades": 1.7}]}]}, "notes": ["The path was built on another form of the surface, to which the potential relaxed it. In DFT that lies 0.03 eV below the prepared one, whose place it takes as the reference."], "states": {"about": "All of these are r²SCAN+rVV10's, unless a key names another method. An atom's number is its place in the cell, and a bonded neighbour is any atom within about 1.3 times the sum of the covalent radii, which at a saddle can be a mere contact. Energies count from the surface before the step, with any arriving gas far away. An imaginary wavenumber is from DFT's curvature along a direction that the optimiser's model gave, so its size is a lower limit. Stiff vibrations are the harmonic ones above 1300 cm⁻¹, of the atoms around the reacting bonds alone. A slab's gap and edges are those of the whole thin slab at its k-points, surface states and underside included, so they aren't the material's own. Where a molecule has no bound empty level, its LUMO is a state of its box. The dipole is the whole cell's, and is positive where its positive end is on top.", "in_order": [{"state": "the surface before the step", "is": "a minimum", "lengths_Å": {"Si79–O80": 1.62}, "bonded_neighbours_Å": {"Si79": "F100 1.59, O70 1.60, O80 1.62, O68 1.63", "O80": "Si79 1.62, Si75 1.63"}, "bader_charges_e": {"Si79": 3.35, "O80": -1.67}, "gap_eV": {"r²SCAN+rVV10": 6.31, "HSE06-D3(BJ)": 7.43}, "band_edges_from_the_vacuum_eV": {"r²SCAN+rVV10": {"highest_filled": -8.31, "lowest_empty": -2.0}, "HSE06-D3(BJ)": {"highest_filled": -9.24, "lowest_empty": -1.81}}, "dipole_e_Å": -0.57, "angles_deg": {"Si79–O80–Si75": 116}}, {"state": "the first arriving gas", "is": "a molecule of HF", "lengths_Å": {"F101–H102": 0.92}, "stiff_vibrations_per_cm": [4095], "bonded_neighbours_Å": {"F101": "H102 0.92", "H102": "F101 0.92"}, "bader_charges_e": {"F101": -0.72, "H102": 0.72}, "homo_lumo_gap_eV": {"r²SCAN+rVV10": 9.73, "HSE06-D3(BJ)": 10.74}}, {"state": "the second arriving gas", "is": "a molecule of H₂O", "lengths_Å": {"O103–H104": 0.96}, "stiff_vibrations_per_cm": [1643, 3811, 3912], "bonded_neighbours_Å": {"O103": "H104 0.96, H105 0.96", "H104": "O103 0.96"}, "bader_charges_e": {"O103": -1.14, "H104": 0.57}, "homo_lumo_gap_eV": {"r²SCAN+rVV10": 7.22, "HSE06-D3(BJ)": 7.97}}, {"state": "the adsorbed complex", "is": "a minimum off the path, the lowest that was found with the gas whole, which may lie at another site", "energy_eV": -1.34, "lengths_Å": {"O103–H102": 1.46, "F101–H102": 0.99, "O103–H104": 0.98, "F101–H99": 1.65, "H104–O94": 1.83}, "stiff_vibrations_per_cm": [1637, 2768, 3497, 3759], "bonded_neighbours_Å": {"O94": "H95 0.97, Si72 1.63", "H99": "O98 0.99", "F101": "H102 0.99", "H102": "F101 0.99", "O103": "H105 0.97, H104 0.98", "H104": "O103 0.98"}, "bader_charges_e": {"O94": -1.47, "H99": 0.67, "F101": -0.78, "H102": 0.74, "O103": -1.22, "H104": 0.64, "sum over the atoms from the gas": -0.01}, "gap_eV": {"r²SCAN+rVV10": 6.32, "HSE06-D3(BJ)": 7.49}, "dipole_e_Å": -0.75}, {"state": "the path's start", "is": "a minimum", "energy_eV": -0.93, "lengths_Å": {"Si79–F101": 2.75, "O103–H102": 1.57, "O80–H104": 2.93, "F101–H102": 0.96, "O103–H104": 0.96, "Si79–O80": 1.64}}, {"state": "saddle 1", "is": "a saddle", "energy_eV": -0.7, "lengths_Å": {"Si79–F101": 1.67, "O103–H102": 0.97, "O80–H104": 1.24, "F101–H102": 2.13, "O103–H104": 1.18, "Si79–O80": 1.81}, "angles_deg": {"H102–F101–Si79": 111, "O80–Si79–F101": 83, "F101–H102–O103": 115, "H104–O103–H102": 100, "O103–H104–O80": 168, "Si79–O80–H104": 104}, "imaginary_wavenumber_per_cm": 118, "stiff_vibrations_per_cm": [1527, 1612, 1704, 3017, 3704], "bonded_neighbours_Å": {"Si79": "F100 1.60, F101 1.67, O70 1.65, O68 1.74, O80 1.81", "O80": "H104 1.24, Si75 1.65, Si79 1.81", "F101": "Si79 1.67", "H102": "O103 0.97", "O103": "H102 0.97, H105 1.01, H104 1.18", "H104": "O103 1.18, O80 1.24"}, "bader_charges_e": {"Si79": 3.37, "O80": -1.59, "F101": -0.87, "H102": 0.64, "O103": -1.19, "H104": 0.66}, "gap_eV": {"r²SCAN+rVV10": 6.15, "HSE06-D3(BJ)": 7.27}, "dipole_e_Å": -0.4}, {"state": "intermediate 1", "is": "a minimum", "energy_eV": -0.71, "lengths_Å": {"Si79–F101": 1.65, "O103–H102": 0.96, "O80–H104": 1.08, "F101–H102": 2.51, "O103–H104": 1.38, "Si79–O80": 1.88}}, {"state": "saddle 2", "is": "a saddle", "energy_eV": -0.7, "lengths_Å": {"Si79–F101": 1.63, "O103–H102": 0.96, "O80–H104": 1.05, "F101–H102": 2.76, "O103–H104": 1.44, "Si79–O80": 1.97}, "angles_deg": {"H102–F101–Si79": 108, "O80–Si79–F101": 79, "F101–H102–O103": 97, "H104–O103–H102": 107, "O103–H104–O80": 170, "Si79–O80–H104": 106}, "imaginary_wavenumber_per_cm": 57, "stiff_vibrations_per_cm": [1411, 1657, 2250, 3382, 3825], "bonded_neighbours_Å": {"Si79": "F100 1.61, F101 1.63, O70 1.63, O68 1.71, O80 1.97", "O80": "H104 1.05, Si75 1.66, Si79 1.97", "F101": "Si79 1.63", "H102": "O103 0.96", "O103": "H102 0.96, H105 0.98", "H104": "O80 1.05"}, "bader_charges_e": {"Si79": 3.37, "O80": -1.55, "F101": -0.87, "H102": 0.61, "O103": -1.19, "H104": 0.67}, "gap_eV": {"r²SCAN+rVV10": 6.32, "HSE06-D3(BJ)": 7.43}, "dipole_e_Å": -0.44}, {"state": "the path's end", "is": "a minimum", "energy_eV": -1.76, "lengths_Å": {"Si79–F101": 1.57, "O103–H102": 0.96, "O80–H104": 0.98, "F101–H102": 5.39, "O103–H104": 1.72, "Si79–O80": 3.39}, "stiff_vibrations_per_cm": [1641, 3341, 3589, 3864], "bonded_neighbours_Å": {"Si79": "F101 1.57, F100 1.58, O70 1.60, O68 1.61", "O80": "H104 0.98, Si75 1.60", "F101": "Si79 1.57", "H102": "O103 0.96", "O103": "H102 0.96, H105 0.97", "H104": "O80 0.98"}, "bader_charges_e": {"Si79": 3.37, "O80": -1.5, "F101": -0.86, "H102": 0.58, "O103": -1.19, "H104": 0.66}, "gap_eV": {"r²SCAN+rVV10": 6.36, "HSE06-D3(BJ)": 7.47}, "dipole_e_Å": -0.27}, {"state": "the surface after the step", "is": "a minimum", "lengths_Å": {"Si79–F101": 1.57, "O80–H104": 0.96, "Si79–O80": 3.4}, "stiff_vibrations_per_cm": [3881], "bonded_neighbours_Å": {"Si79": "F101 1.57, F100 1.58, O70 1.60, O68 1.61", "O80": "H104 0.96, Si75 1.61", "F101": "Si79 1.57", "H104": "O80 0.96"}, "bader_charges_e": {"Si79": 3.37, "O80": -1.43, "F101": -0.86, "H104": 0.61}, "gap_eV": {"r²SCAN+rVV10": 6.33, "HSE06-D3(BJ)": 7.44}, "band_edges_from_the_vacuum_eV": {"r²SCAN+rVV10": {"highest_filled": -8.12, "lowest_empty": -1.79}, "HSE06-D3(BJ)": {"highest_filled": -9.05, "lowest_empty": -1.61}}, "dipole_e_Å": -0.43}, {"state": "the leaving gas", "is": "a molecule of H₂O", "lengths_Å": {"O103–H102": 0.96}, "stiff_vibrations_per_cm": [1642, 3811, 3912], "bonded_neighbours_Å": {"H102": "O103 0.96", "O103": "H102 0.96, H105 0.96"}, "bader_charges_e": {"H102": 0.57, "O103": -1.14}, "homo_lumo_gap_eV": {"r²SCAN+rVV10": 7.22, "HSE06-D3(BJ)": 7.97}}]}, "structures": {"about": "Positions in Å of the reacting groups and the atoms that hold them, with the vacuum along +z. The minima and saddles are r²SCAN+rVV10's. The slab is periodic in its plane, so two bonded atoms may be printed a cell apart.", "the path's start": "O68 11.74 6.02 13.31; O70 9.86 6.03 15.09; Si75 13.16 8.41 14.34; Si79 11.44 6.23 14.93; O80 12.08 7.69 15.33; F100 12.20 5.07 15.67; F101 10.92 6.63 17.59; H102 10.50 7.50 17.53; O103 9.79 8.86 17.21; H104 10.46 9.51 16.96; H105 9.28 8.69 16.40", "saddle 1": "O68 11.78 6.11 13.45; O70 9.89 5.76 14.95; Si75 13.21 8.41 14.32; Si79 11.50 6.02 15.17; O80 12.16 7.69 15.38; F100 12.48 4.76 15.35; F101 11.26 6.11 16.82; H102 10.32 7.96 17.34; O103 10.35 8.64 16.65; H104 11.30 8.28 16.04; H105 9.57 8.45 16.05", "saddle 2": "O68 11.79 6.08 13.47; O70 9.83 5.76 14.98; Si75 13.22 8.40 14.34; Si79 11.45 5.83 15.13; O80 12.21 7.63 15.41; F100 12.18 4.39 15.14; F101 11.45 5.91 16.76; H102 10.27 8.29 17.51; O103 10.39 8.75 16.67; H104 11.52 8.15 16.00; H105 9.61 8.50 16.12", "the path's end": "O68 11.56 5.93 13.12; O70 9.77 6.37 15.10; Si75 13.10 8.46 14.57; Si79 10.86 5.38 14.47; O80 12.33 8.07 15.91; F100 10.07 4.05 14.17; F101 11.96 5.00 15.53; H102 9.84 9.61 17.35; O103 10.01 9.36 16.44; H104 11.51 8.56 16.15; H105 9.25 8.83 16.16"}, "notes_on_the_results": {"doubts": ["The path's start lies 0.42 eV above the adsorbed complex. No path up to it was converged, so a higher saddle may lie there."]}, "run_times": ["r²SCAN+rVV10 relaxation, with the learned potential PET-MAD choosing the steps, 15 runs (100 to 105 atoms): 43 to 157 s each on 16 vCPUs (AMD EPYC, AMD EPYC 9755, Intel Xeon, Intel Xeon 6975P-C).", "r²SCAN+rVV10 single point, with a search for lower electronic states, 20 runs (100 to 105 atoms): 35 to 216 s each on 16 vCPUs (AMD EPYC, AMD EPYC 9755, Intel Xeon).", "search for the lowest product with the learned potential PET-MAD and D3(BJ), 2 runs (102 to 105 atoms): 653 to 661 s each on 16 vCPUs (AMD EPYC).", "search for the step's paths with the learned potential PET-MAD and D3(BJ) (105 atoms): 4,296 s on 16 vCPUs (AMD EPYC).", "starts for a second search with the learned potential PET-MAD and D3(BJ) (105 atoms): 571 s on 8 vCPUs (AMD EPYC).", "searches for saddles and their ends with a learned potential, and not DFT (105 atoms): 179 s on one shared H100.", "single points on a second search's paths with the learned potential PET-MAD and D3(BJ) (105 atoms): 286 s on 4 vCPUs (AMD EPYC).", "r²SCAN+rVV10 relaxation of a molecule in the DFT code, with the learned potential PET-MAD choosing the steps, 3 runs (2 to 3 atoms): 11 to 46 s each on 8 vCPUs (AMD EPYC, Intel Xeon).", "r²SCAN+rVV10 single point of a molecule in the DFT code, with a search for lower electronic states, 3 runs (2 to 3 atoms): 12 to 54 s each on 8 vCPUs (AMD EPYC, Intel Xeon).", "r²SCAN+rVV10 search for saddles and their ends in the DFT code, with the learned potential PET-MAD choosing the steps (105 atoms): 4,794 s on 16 vCPUs (Intel Xeon 6975P-C).", "first guesses at the step's saddles with the learned potential PET-MAD and D3(BJ) (102 atoms): 336 s on 16 vCPUs (Intel Xeon).", "relaxations with a learned potential, and not DFT (102 atoms): 86 s on one shared H100.", "checks of the proposed structures with the learned potential PET-MAD and D3(BJ) (102 atoms): 110 s on 8 vCPUs (AMD EPYC).", "rev-vdW-DF2 single point, with a search for lower electronic states, 2 runs (100 to 102 atoms): 36 to 52 s each on 16 vCPUs (AMD EPYC).", "RPBE single point, with a search for lower electronic states, 2 runs (100 to 102 atoms): 24 to 28 s each on 16 vCPUs (Intel Xeon).", "HSE06-D3(BJ) single point, with a search for lower electronic states, 2 runs (100 to 102 atoms): 296 to 306 s each on 16 vCPUs (Intel Xeon).", "ωB97M-V single point, with a search for lower electronic states, 2 runs (100 to 102 atoms): 756 to 1,004 s each on 16 vCPUs (AMD EPYC 9755, Intel Xeon).", "rev-vdW-DF2 single point of a molecule in the DFT code, with a search for lower electronic states, 3 runs (2 to 3 atoms): 9 to 14 s each on 8 vCPUs (AMD EPYC, Intel Xeon).", "RPBE single point of a molecule in the DFT code, with a search for lower electronic states, 3 runs (2 to 3 atoms): 6 to 7 s each on 8 vCPUs (AMD EPYC, Intel Xeon).", "HSE06-D3(BJ) single point of a molecule in the DFT code, with a search for lower electronic states, 3 runs (2 to 3 atoms): 12 to 13 s each on 8 vCPUs (AMD EPYC, Intel Xeon).", "ωB97M-V single point of a molecule in the DFT code, with a search for lower electronic states, 3 runs (2 to 3 atoms): 30 to 49 s each on 8 vCPUs (AMD EPYC, Intel Xeon).", "rev-vdW-DF2 single points on 5 structures in the DFT code, with a search for lower electronic states (105 atoms): 197 s on 16 vCPUs (AMD EPYC).", "RPBE single points on 5 structures in the DFT code, with a search for lower electronic states (105 atoms): 252 s on 16 vCPUs (Intel Xeon).", "HSE06-D3(BJ) single points on 5 structures in the DFT code, with a search for lower electronic states (105 atoms): 2,030 s on 16 vCPUs (Intel Xeon).", "ωB97M-V single points on 5 structures in the DFT code, with a search for lower electronic states (105 atoms): 2,846 s on 16 vCPUs (Intel Xeon).", "r²SCAN+rVV10 force constants by finite differences in the DFT code, 6 runs (100 to 105 atoms): 375 to 1,071 s each on 16 vCPUs (AMD EPYC, Intel Xeon).", "r²SCAN+rVV10 force constants by finite differences in the DFT code, 3 runs (2 to 3 atoms): 25 to 149 s each on 8 vCPUs (AMD EPYC, Intel Xeon).", "search for adsorbed complexes with the learned potential PET-MAD and D3(BJ), 2 runs (105 atoms): 765 to 769 s each on 16 vCPUs (Intel Xeon).", "single points of a molecule or a capped cluster in HSE06-D3(BJ), ωB97M-V, r²SCAN+rVV10, in a triple-zeta basis, in the DFT code, 11 runs (2 to 16 atoms): 3 to 28 s each on 8 vCPUs (AMD EPYC, Intel Xeon).", "CCSD(T) of a molecule or a capped cluster in a triple-zeta basis, with MP2 in a quadruple-zeta one, in the DFT code, 8 runs (11 to 16 atoms): 15 to 54 s each on 16 vCPUs (AMD EPYC, Intel Xeon).", "CCSD(T) of a molecule or a capped cluster in a triple-zeta basis, with MP2 in a quadruple-zeta one, in the DFT code, 3 runs (2 to 3 atoms): 4 to 10 s each on 8 vCPUs (AMD EPYC, Intel Xeon)."]}